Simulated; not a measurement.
{"formula": "(NH4)2PO3F·H2O", "space_group": "P2_1/c", "property": "Bader charges", "method": {"name": "r²SCAN+rVV10, with Bader's analysis of the density", "program": "our DFT code", "known_error": "In our tests on over 100 crystals, our DFT code's and VASP's mean charges of an element differed by 0.01 e in the median, and by about 0.3 e at most, in perchlorates, where our DFT code's match a calculation with all the electrons."}, "notes": ["Sites are numbered by element in the order of the structure's list, and are given only where an element's atoms differ by 0.05 e or more.", "A Bader charge is not an oxidation state: in a salt it's usually smaller, and in an alloy it also counts how the atoms share the space.", "Our own script averages the atoms' charges, and gives any maximum of the density on a bond between two like atoms of a non-metal or metalloid to those atoms.", "The remaining notes are on the crystal's structure and ground state.", "In a crystal of molecules, the gap in r²SCAN+rVV10 was typically 35 to 45% narrower than by G₀W₀ in our tests."], "structure": {"cell": {"a": 6.194, "b": 8.168, "c": 12.648, "beta": 99.34}, "sites": [["N", "4e", 0.1796, 0.1824, 0.3551], ["N", "4e", 0.2139, 0.6796, 0.402], ["H", "4e", 0.0412, 0.1119, 0.3305], ["H", "4e", 0.0557, 0.7155, 0.4072], ["H", "4e", 0.1734, 0.2115, 0.8101], ["H", "4e", 0.1931, 0.2092, 0.4362], ["H", "4e", 0.2128, 0.5893, 0.345], ["H", "4e", 0.2877, 0.6378, 0.4767], ["H", "4e", 0.3351, 0.068, 0.0941], ["H", "4e", 0.3099, 0.1089, 0.3433], ["H", "4e", 0.3013, 0.7221, 0.8787], ["H", "4e", 0.399, 0.5693, 0.6777], ["P", "4e", 0.2984, 0.0803, 0.6379], ["O", "4e", 0.1569, 0.0362, 0.7209], ["O", "4e", 0.2234, 0.2342, 0.5755], ["O", "4e", 0.3839, 0.5461, 0.6011], ["O", "4e", 0.4582, 0.5731, 0.8217], ["F", "4e", 0.2537, 0.5626, 0.0509]], "relaxed_in": "r²SCAN+rVV10", "starting_structure": "a calculated one from the Materials Project"}, "values": {"mean_charges_e": {"N": -1.23, "H": 0.53, "P": 3.87, "O": -1.48, "F": -0.85}, "charges_of_unlike_sites_e": {"H1": 0.51, "H2": 0.5, "H3": 0.5, "H4": 0.52, "H5": 0.5, "H6": 0.53, "H7": 0.63, "H8": 0.51, "H9": 0.52, "H10": 0.62, "O1": -1.55, "O2": -1.54, "O3": -1.27, "O4": -1.54}, "mean_basin_volumes_Å3": {"N": 16.8, "H": 2.4, "P": 3.0, "O": 18.5, "F": 16.5}}, "ground_state": {"method": "r²SCAN+rVV10", "program": "our DFT code", "energy_above_hull_meV_per_atom": 11, "magnetic_order": "none"}, "notes_on_the_results": {"notes": ["The basins leave out 5% of the cell, where the density is under 0.001 electrons per bohr³."]}, "run_times": {"this_property": ["Our DFT code, r²SCAN+rVV10 single point with Bader charges (72 atoms, 72 k-points): 55 s on 16 vCPUs (Intel Xeon)."]}}